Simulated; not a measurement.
{"formula": "SrPdZnGa2", "space_group": "I-4m2", "property": "plasma frequency and Fermi velocity", "method": {"name": "r²SCAN", "program": "The DFT code and BoltzTraP2 26.3.1", "known_error": "In our tests on 28 metals, its plasma frequencies missed the measured ones by 13% in the median and were mostly too high, most of all in the magnets Fe and FeSn, at 1.7 and 2.6 times the measured."}, "notes": ["BoltzTraP2 interpolated the bands from 1224 irreducible k-points. The sums over the Fermi surface are at 300 K, without spin–orbit coupling. The plasma frequency is Drude's, unscreened. All electrons are taken to have one mean free path λ, which isn't calculated. Correlations that make electrons heavier are left out."], "values": {"plasma_frequency_eV": 5.43, "rms_fermi_velocity_1e5_m_per_s": 6.4, "resistivity_times_mean_free_path_1e-16_ohm_m2": 12.2, "lowest_plasma_frequency_eV": 5.4, "highest_plasma_frequency_eV": 5.5, "resistivity_times_mean_free_path_along_best_axis_1e-16_ohm_m2": 11.6, "resistivity_times_mean_free_path_along_worst_axis_1e-16_ohm_m2": 13.6}, "structure": {"cell": {"a": 4.442, "c": 10.242}, "sites": [["Sr", "2a", 0, 0, 0], ["Pd", "2c", 0, 0.5, 0.25], ["Zn", "2d", 0, 0.5, 0.75], ["Ga", "4e", 0, 0, 0.3715]], "relaxed_in": "r²SCAN", "starting_structure": "a calculated one from the Alexandria database"}, "ground_state": {"method": "r²SCAN", "program": "dft", "energy_above_hull_meV_per_atom": 41, "magnetic_order": "none"}, "notes_on_the_results": {"notes": ["The plasma frequency is 5.40 eV in the ab plane and 5.50 along c, with a root mean square of 5.43. On their own k-mesh, these sums have 0.56 states per eV and atom at the Fermi level.", "The resistivity times λ is 11.6 × 10⁻¹⁶ Ω m² in the ab plane and 13.6 along c, with a harmonic mean of 12.2."]}, "run_times": {"this_property": ["r²SCAN single point with band energies, 5 runs (5 atoms, 512 k-points): from 20 s (bands at 89 k-points) to 36 s (bands at 320 k-points) on 4 vCPUs (AMD EPYC), summing to 2.4 min.", "r²SCAN single point with band energies, 2 runs (5 atoms, 512 k-points): 15 s (bands at 444 k-points) and 16 s (bands at 1,224 k-points) on 16 vCPUs (AMD EPYC).", "BoltzTraP2, band interpolation and Boltzmann transport, 4 runs (5 atoms, 4 bands): from 12 s (444 irreducible k-points) to 16 s (1,224 irreducible k-points) on 4 vCPUs (Intel Xeon), summing to 56 s.", "Together these used 21 vCPU-minutes."]}}